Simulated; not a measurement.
{"formula": "Cr2PdAu6", "space_group": "C2/m", "property": "magnetic moments under pressure", "method": {"name": "r²SCAN, from cells of slightly less and more volume with the shape and atoms relaxed, at 0 K", "program": "dft", "known_error": "In our tests of r²SCAN on three strongly magnetic metals, the net moment's fall with pressure was within 12% of the measured one in two of them, but three times too small in YFe₂, and in 29 crystals whose d ln m/d ln V was 1 or more, another meta-GGA found no magnetic order in half, and typically differed by a factor of two in the rest."}, "notes": ["The values leave out spin–orbit coupling.", "The remaining notes are on the crystal's structure and ground state.", "r²SCAN can give a metal moments that are too large, or that the real one lacks, and can choose the wrong order."], "structure": {"cell": {"a": 12.277, "b": 4.004, "c": 6.47, "beta": 109.22}, "sites": [["Cr", "4i", 0.4442, 0, 0.6664], ["Pd", "2a", 0, 0, 0], ["Au", "4i", 0.1058, 0, 0.6671], ["Au", "4i", 0.2196, 0, 0.3358], ["Au", "4i", 0.3382, 0, 0.9987]], "relaxed_in": "r²SCAN", "starting_structure": "a calculated one from the Alexandria database"}, "values": {"log_moment_slope_with_log_volume": 0.35, "hydrostatic_bulk_modulus_GPa": 144}, "ground_state": {"method": "r²SCAN", "program": "dft", "energy_above_hull_meV_per_atom": 0, "magnetic_order": "antiferromagnetic"}, "notes_on_the_results": {"notes": ["With 2% less and more volume (steps of 0.02 in ln V), and the shape and atoms relaxed, in the same magnetic order, the pressure changes by +3.05 and −2.72 GPa, which is a bulk modulus of 144 GPa. Each 1% of volume changes a by 0.37%, b by 0.28% and c by 0.37%, and the angles too.", "The integral of the spin density's size, which is 0.97 μB per atom, changes by −0.71% when squeezed and by +0.69% when stretched, so d ln m/d ln V is 0.35."]}, "run_times": {"this_property": ["r²SCAN relaxation in a fixed cell, 7 runs (18 atoms, 288 k-points, spin-polarised): from 69 s to 91 s (both of those: 3 steps) on 16 vCPUs (Intel Xeon), summing to 9.6 min."]}}